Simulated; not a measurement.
{"formula": "Fe2RhAl3", "space_group": "P4/mmm", "property": "orbital make-up of the electronic states", "method": {"name": "r²SCAN, with Löwdin's projections of the states", "program": "our DFT code", "known_error": "In our tests on 61 crystals, our DFT code and VASP agreed within 0.05 eV on a centre and 1 point on a share nine times in ten, but another choice of orbitals often changes a share by 10 to 60% of itself, and typically moves a centre by 0.1 eV, or by 0.3 for an early metal's d and 0.7 for a metal's p."}, "notes": ["Our DFT code projects the states on free atoms' orbitals, made orthogonal by Löwdin's method, and our own script averages over energy, so counts and shares are approximate.", "A shell's centre is the mean energy of the middle 80% of its filled states, over all its element's atoms, and its marks are the means around their 10% and 90% points. Its count includes its share of the bonds, so a formally empty shell has one too.", "Energies are from the Fermi level, and states are counted down to −12 eV, or −17 for Al 3p. A shell may have gaps between its marks, so its centre is a mean and needn't be a level. Weight in a distant band can pull a mark far out, and the centre too.", "Densities of states are of both spins, and are converged to about 5%, except beside narrow peaks and in dips. Those at the Fermi level are averaged over about 0.1 eV, so beside a steep edge they take in its tail.", "The rest of the states lies in shells that aren't named, such as most elements' outer s, or in no orbital, as between the atoms. Most metals' empty p shells aren't projected on, so their neighbours' counts and shares take in part of that weight.", "The remaining notes are on the crystal's structure and ground state.", "r²SCAN puts the magnetic metals Cr, Fe and Co too low in energy beside many of their compounds, so one that has been made can seem unstable, most of all where that element is among its competing phases.", "r²SCAN can give a metal moments that are too large, or that the real one lacks, and can choose the wrong order."], "caution": "The crystal's structure or ground state is in some doubt; see the notes after the results.", "values": {"filled_shells": {"Fe 3d": {"electrons_per_atom": 6.9, "centre_eV": -2.4, "lower_mark_eV": -4.3, "upper_mark_eV": -0.7}, "Rh 4d": {"electrons_per_atom": 8.5, "centre_eV": -3.29, "lower_mark_eV": -5.7, "upper_mark_eV": -1.5}, "Al 3p": {"electrons_per_atom": 2.3, "centre_eV": -4.2, "lower_mark_eV": -7.9, "upper_mark_eV": -1.2}}, "states_at_the_fermi_level_per_eV_per_atom": 0.41, "mean_states_per_eV_per_atom_in_ranges_from_the_fermi_level": {"−1.5 to 0 eV": 0.67, "−0.3 to 0 eV": 0.51, "0 to 0.3 eV": 0.49, "0 to 1.5 eV": 0.51}, "shares_at_the_fermi_level_percent": {"Fe 3d": 65, "Al 3p": 16, "Rh 4d": 10, "the rest": 10}, "states_at_the_fermi_level_per_eV_per_atom_of_its_element": {"Fe 3d": 0.8, "Rh 4d": 0.24, "Al 3p": 0.13}}, "structure": {"cell": {"a": 2.903, "c": 9.123}, "sites": [["Fe", "2g", 0, 0, 0.3341], ["Rh", "1a", 0, 0, 0], ["Al", "1d", 0.5, 0.5, 0.5], ["Al", "2h", 0.5, 0.5, 0.1683]], "relaxed_in": "r²SCAN", "starting_structure": "a calculated one from the Open Quantum Materials Database"}, "ground_state": {"method": "r²SCAN", "program": "our DFT code", "energy_above_hull_meV_per_atom": 47, "magnetic_order": "antiferromagnetic"}, "notes_on_the_results": {"notes": ["Within 1.5 eV of the Fermi level the density of states, per eV and atom and averaged over about 0.1 eV, is highest (0.98) at −0.95 eV. Within 1.5 eV of the Fermi level it is lowest (0.30) at the upper end of that range.", "The remaining notes are on the crystal's structure and ground state.", "In its magnetic order, a distortion strains the crystal by up to 2.3%, which is averaged out in the structure that is given."]}, "run_times": {"this_property": ["Our DFT code, r²SCAN single point with density of states (12 atoms, 588 k-points, 3,312-point k-mesh for the density of states, spin-polarised): 81 s on 16 vCPUs (AMD EPYC)."]}}